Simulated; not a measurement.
{"formula": "K2PtCl6", "space_group": "Fm-3m", "property": "Seebeck coefficient against doping and temperature", "of": {"carriers": "holes"}, "method": {"name": "Boltzmann equation at a constant relaxation time, on HSE06's bands with spin–orbit coupling", "program": "The DFT code and BoltzTraP2 26.3.1", "known_error": "In our only tests with gaps over 1 eV in r²SCAN, on three oxides and TiCoSb, whose gaps reach 2.2 eV, it fell short of all 14 measured coefficients, typically by a third. Our tests had bands that were fitted to HSE06's levels at fewer k-points."}, "notes": ["Each mass is that of one parabolic band with as many holes and the same conductivity or Seebeck coefficient.", "While one sign of carrier conducts, the coefficient depends on how the relaxation time changes with energy, and not on its length. The second set of values has scattering in proportion to the density of states, which in doped crystals missed measurements by more, nearly always falling short, and sometimes had the wrong sign.", "Doping only moves the Fermi level in the static crystal's bands, which is crude at 10²¹ per cm³. Phonon drag and polarons are left out, and whether the crystal can be so doped or so heated isn't calculated.", "The remaining notes are on the crystal's structure and ground state.", "In our tests on compounds of Rh, Ir, Pd, Pt or Au with oxygen or a halogen, the gap in r²SCAN+rVV10 was typically 30 to 50% narrower than HSE06's, which may itself be too wide.", "With spin–orbit coupling a gap in r²SCAN+rVV10 is usually too narrow, so it needn't be nearer the real one than the gap without."], "caution": "Some of these results are doubtful; see the notes after them.", "values": {"net_doping_per_cm3": [1e+18, 1e+19, 1e+20, 1e+21], "seebeck_coefficient_microvolt_per_K": {"300 K": [735, 536, 339, 146], "600 K": [787, 588, 390, 190], "900 K": [817, 619, 420, 221]}, "seebeck_coefficient_with_scattering_by_density_of_states_microvolt_per_K": {"300 K": [711, 513, 318, 145], "600 K": [784, 586, 388, 191], "900 K": [810, 611, 412, 212]}, "conductivity_over_relaxation_time_1e18_per_ohm_m_s": {"300 K": [0.0078, 0.078, 0.77, 7.3], "600 K": [0.0067, 0.067, 0.66, 6.3], "900 K": [0.0058, 0.058, 0.58, 5.5]}, "fermi_level_below_the_valence_band_top_eV": {"300 K": [-0.16, -0.1, -0.04, 0.04], "600 K": [-0.37, -0.25, -0.13, 0.0], "900 K": [-0.59, -0.42, -0.24, -0.04]}, "conductivity_mass_in_electron_masses": {"300 K": [3.6, 3.6, 3.7, 3.9], "600 K": [4.2, 4.2, 4.2, 4.4], "900 K": [4.8, 4.8, 4.9, 5.1]}, "seebeck_mass_in_electron_masses": {"300 K": [6.5, 6.5, 6.4, 5.8], "600 K": [4.9, 4.8, 4.8, 4.4], "900 K": [4.1, 4.1, 4.1, 3.8]}, "highest_power_factor_over_relaxation_time_1e10_W_per_m_K2_s": {"300 K": 16, "600 K": 23, "900 K": 27}, "doping_at_that_power_factor_per_cm3": {"300 K": 7e+20, "600 K": 1e+21, "900 K": 1e+21}, "seebeck_coefficient_at_that_power_factor_microvolt_per_K": {"300 K": 174, "600 K": 190, "900 K": 221}, "gap_of_these_bands_eV": 2.95}, "structure": {"cell": {"a": 9.661}, "sites": [["K", "8c", 0.25, 0.25, 0.25], ["Pt", "4a", 0, 0, 0], ["Cl", "24e", 0.2407, 0, 0]], "relaxed_in": "r²SCAN+rVV10", "starting_structure": "a measured one from the Crystallography Open Database"}, "ground_state": {"method": "r²SCAN+rVV10", "program": "dft", "energy_above_hull_meV_per_atom": 0, "magnetic_order": "none"}, "notes_on_the_results": {"notes": ["HSE06's levels were calculated at every k-point. A rough fit to them, from r²SCAN's bands, served only to choose the first of those k-points.", "The bands have a gap of 2.95 eV, against a gap of 1.84 eV in r²SCAN with spin–orbit coupling.", "Within 0.3 eV of their top, the valence bands have maxima at X (3 valleys), at Γ (one valley, shared by 2 bands, 0.21 eV lower), at X (3 valleys, 0.24 eV lower) and at Γ (one valley, 0.28 eV lower). Valleys with a barrier of under 15 meV between them count as one. Where two bands cross, the interpolation can make the crossing look like a valley.", "The sums count the calculated bands' states within 1.2 eV of the band edges, with BoltzTraP2's limit on the Fermi function's argument (fd._FD_XMAX) set to 60. For the second set, our script finds the mean squared velocity at each energy in bins of 0.005 meV, on up to eight randomly shifted k-meshes.", "BoltzTraP2 interpolated the bands from 41 k-points that symmetry leaves distinct, and misses further points near the edges by about 1 meV. As a check, the sums were repeated with those further points in the interpolation, with other random shifts. That changes the given tables of Seebeck coefficients and conductivities by 1% or less, with a coefficient's size taken as at least 86 μV/K and at most 500.", "The highest power factor is sought among the dopings of 10¹⁷ to 10²¹ per cm³ that give the coefficient the carriers' own sign, and leave the Fermi level within 0.5 eV of the gap. At 600 and 900 K it is still rising at one of those limits.", "The remaining notes are on the crystal's structure and ground state.", "An estimate puts this formula's other structure higher. It rests on a stored DFT result in the DFT code's r²SCAN, shifted by a fit to the scale of the DFT code's r²SCAN+rVV10. Only the shift depends on a structure that a learned potential relaxed."]}, "run_times": {"this_property": ["r²SCAN single point, 2 runs (9 atoms): 4 s (4×4×4 k-mesh) and 6 s (6×6×6 k-mesh) on 4 vCPUs (AMD EPYC).", "r²SCAN single point with band energies, 2 runs (9 atoms, 4×4×4 k-mesh): 5 s (bands at 20 k-points) and 6 s (bands at 3 k-points) on 4 vCPUs (AMD EPYC).", "r²SCAN+SOC single point with band energies, 2 runs (9 atoms, 4×4×4 k-mesh): 8 s (bands at 16 k-points) and 14 s (bands at 44 k-points) on 16 vCPUs (AMD EPYC).", "r²SCAN+SOC single point with band energies, 2 runs (9 atoms, 4×4×4 k-mesh): 11 s (bands at 4 k-points) and 12 s (bands at 3 k-points) on 4 vCPUs (AMD EPYC).", "Gaussian-process model of a hybrid's correction to the bands, 4 runs: 1 to 2 s each on 4 vCPUs (AMD EPYC), summing to 5 s.", "HSE06+SOC single point with band energies, 3 runs (9 atoms, 3×3×3 k-mesh, light settings): from 21 s (bands at 1 k-point) to 47 s (bands at 19 k-points) on 16 vCPUs (AMD EPYC), summing to 1.8 min.", "HSE06+SOC single point with band energies, 2 runs (9 atoms, 3×3×3 k-mesh, light settings): 60 s (bands at 2 k-points) and 3.6 min (bands at 63 k-points) on 16 vCPUs (Intel Xeon).", "BoltzTraP2, band interpolation and Boltzmann transport, 2 runs (9 atoms, 12 bands): 16 s (41 irreducible k-points) and 19 s (65 irreducible k-points) on 4 vCPUs (AMD EPYC).", "BoltzTraP2, band interpolation and search for valleys (9 atoms, 12 bands, 41 irreducible k-points): 2 s on 4 vCPUs (AMD EPYC).", "Together these used 1.9 vCPU-hours."]}}